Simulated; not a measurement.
{"property": "capture of carriers at a defect's level", "host": "crystalline InGaZnO₄, with Ga and Zn ordered in rows", "formula": "InGaZnO4", "space_group": "P2/m", "defect": "an interstitial N", "symbol": "N_i", "level": "(+1/0)", "series": ["Capture at the levels of N_i in crystalline InGaZnO₄, with Ga and Zn ordered in rows", "Capture at the (+1/0) level of N_i in crystalline InGaZnO₄, with Ga and Zn ordered in rows, alone and with a neighbouring defect", "Capture at the (+1/0) level of interstitials in crystalline InGaZnO₄, with Ga and Zn ordered in rows", "Capture at the (+1/0) level of interstitial N, in several hosts"], "method": "Every value is calculated by DFT, and not measured, in our plane-wave PAW DFT code. Each is under its method's name: the screened hybrid HSE06; DD-r²SCAN, which is r²SCAN with a share of 1/ε∞ = 0.247 of unscreened exact exchange; the middle-range hybrid HISS; or plain r²SCAN, whose gap is too narrow. The cell has 168 sites, on r²SCAN's lattice, with one mean-value k-point and smooth cutoffs centred on 510 eV (HSE06 and HISS) and 540 eV (DD-r²SCAN and r²SCAN). Each charge's start came from a search of many sites, shapes and spins in r²SCAN and HSE06. HSE06 relaxed those starts. To find two states that a downhill path joins, one charge's structure is then given the other charge and relaxed. Each method relaxed both states at those spins, and followed each along the line through the minima, with closed shells kept unpolarised. Lower electronic states were searched for at both minima's structures, and not at the other points. The points take a looser SCF tolerance than the default, which moved a test's energy by under 0.2 meV. Where the carrier leaves its orbital on the defect, the difference of the two curves is extended as a straight line. Levels have Kumagai and Oba's correction (Phys. Rev. B 89, 195205), and count from that method's own band edges. The ions beyond the cell are added, as a second vibration that a point charge displaces, to the relaxation energies, Huang–Rhys factors, light, barriers and cross-sections. Cross-sections follow Alkauskas, Yan and Van de Walle (Phys. Rev. B 90, 075202), on each method's anharmonic curves. All take HSE06's electron–phonon coupling with the bands within 26 meV of the edge, uncorrected for the cell's charge, and a point charge's Sommerfeld factor at HSE06's harmonic mean mass. That analysis is by our own code. There is no spin–orbit coupling, dispersion term, vibrational entropy or narrowing of the gap by vibrations.", "lab_check": {"result": "This kind missed most of the marks that were set before it was compared with measurements. Only its levels passed. The figures are HSE06's, mostly for Si, Ge and GaN, and no gate oxide or silicon nitride was checked.", "levels": "Passed in HSE06 and DD-r²SCAN, and missed in the other two. 55 of 57 were found, and missed by 0.13 eV on average (10% of the gap), and by up to 0.67. DD-r²SCAN's missed by 0.13, HISS's by 0.18 and r²SCAN's by 0.28. Differences within a host missed by 0.14 eV, which is 90% of their mean size, though those over 0.2 eV had the right sign in 93% of pairs. The only three in oxides (Ga₂O₃ and ZnO) were all about 0.4 eV too shallow (34 to 71% of their depth). HSE06's gaps of GaN and AlN are 8% too narrow, and the other hybrids' 5 to 16% too wide. Oxides' gaps may be further off.", "relaxation_energies": "Missed. 20 were too large by 0.17 eV on average (53% of the measured mean), as an offset and not a factor, and the other hybrids' were larger still. In GaN about 0.07 eV of that comes from how the measured ones are defined. Changes within a host were good to 28%, and those over 0.1 eV had the right sign in 96% of pairs. Ten phonon energies were 37% too low, largely as they leave out the ions beyond the cell.", "light": "Missed. All 16 energies were too low, by 0.45 eV on average (17%; DD-r²SCAN's missed by 12% and HISS's by 11%) and by up to 1.3 in ZnO, though changes over 0.2 eV within a host all had the right sign. Ten widths in GaN were within 11% on average, but their order was unreliable.", "cross_sections": "Missed badly. 30 of 44 got a value. The 16 that release under three times their relaxation energy were off by a median factor of 10, and by up to 10⁵. The other 14 were off by a median factor of about 6,000, and by up to 10¹⁰ or more, nearly all too low, as were all 7 at attractive centres.", "barriers": "Missed. The cross-sections' own had a value for only 11, which missed by 0.02 eV on average, or as much as their size. Of the 16 classical barriers on the curves, 8 were under 0.1 eV, and the rest were 0.12 to 2.3 eV. So a high barrier or a small cross-section here doesn't show that the real capture is slow."}, "known_error": "A random sample, of 69 levels of 25 defects, was repeated in HSE06 in a cell about twice as large, at one k-point. In gaps over 2 eV the levels moved by 0.3% of the gap on average, the relaxation energies by 1.5% of their mean and the barriers by 5% of theirs. In narrower gaps those were 1.3%, 7% and 27%, the last mostly in a few cases. Cross-sections typically moved under twofold, but at worst by over 10⁵ (in Ge). By the later, fuller set of those repeats, about one in nine distances between the minima, and one in seven Huang–Rhys factors, moved by 10% or more. Searching 26 crossings in all coordinates changed their barriers by about 20% of their mean, and lowered 5 by over 0.1 eV. In a small cell, VASP's HSE06 repeated 172 sums of the two relaxation energies to 0.3% of their mean in the wider gaps, and to 0.5% in the narrower. In one more it ended in another electronic state, and was 55% higher. A barrier that rests on an extended curve is rough. Searching 47 defects again, with three times the random moves, found a state that was over 0.1 eV lower at 5 of their 154 stable charges (3%), all in oxides.", "definitions": "Q is the mass-weighted distance along the straight line from the higher charge's minimum (x = 0) to the lower's (x = 1). A charge's relaxation energy is its energy at the other's structure above its own minimum. Its phonon energy is from the cell's curvature along Q about that minimum, and its Huang–Rhys factor counts the phonons in its relaxation. A barrier on the curves is the least classical energy at which the two states meet, with the carrier at its band's edge. Tunnelling or a crossing off the line can make a real activation energy far lower, and a repulsive centre's field adds to it. Marcus's is (released − λ)²/4λ, for the mean relaxation energy λ, where the two are within twofold. A capture is inverted if it releases more than the final charge's relaxation energy. Light's energies are vertical ones, between the level and that band's edge. They're given where they lie in the gap and both charges keep the carrier on the defect, and don't show that it glows. A width is at half height, for a Gaussian. It takes one vibration along the line for all those in the cell, and so is narrower than they would give wherever soft and stiff ones both take part. A cross-section is for direct capture by many phonons alone, into one final structure, and is the coefficient over √(3kT/m), with the density-of-states mass. It leaves out capture through excited or hydrogen-like states, other vibrations, Auger capture and light, so a real one can be far larger. The carrier is taken to be in its band, though many oxides trap holes by themselves. A host's atom between the sites, with an empty site beside it, has sometimes just swung aside by about 1 Å, with its bonds whole. A small v is a vacancy.", "notes_with_values_in_HSE06_unless_they_name_another_method": ["Some of these results are doubtful; see the notes after them."], "band_gap_eV": {"HSE06": 3.02, "DD-r²SCAN": 4.08, "HISS": 4.04, "r²SCAN": 1.79}, "level_above_valence_band_eV": {"HSE06": 1.84, "DD-r²SCAN": 2.44, "HISS": 2.36, "r²SCAN": 0.94}, "distance_between_the_minima_u½Å": {"HSE06": 3.23, "DD-r²SCAN": 3.32, "HISS": 3.46, "r²SCAN": 3.0}, "longest_move_of_an_atom_Å": {"HSE06": 0.18, "DD-r²SCAN": 0.18, "HISS": 0.19, "r²SCAN": 0.16}, "part_of_each_relaxation_energy_from_ions_beyond_the_cell_eV": 0.26, "states": [{"charge": 1, "net_spin_μB": 2, "structure_in_HSE06": "One N lies 0.61 Å from a 4-fold site of O, with 1 O at 1.23 Å, 1 Ga at 2.10 Å and 1 In at 2.31 Å. Of the host's other atoms, these have drawn apart: O–Ga from 1.94 to 2.61 Å.", "relaxation_energy_eV": {"HSE06": 1.26, "DD-r²SCAN": 1.37, "HISS": 1.45, "r²SCAN": 1.01}, "phonon_energy_meV": {"HSE06": 29, "DD-r²SCAN": 29, "HISS": 29, "r²SCAN": 28}, "Huang_Rhys_factor": {"HSE06": 38.0, "DD-r²SCAN": 41.0, "HISS": 45.0, "r²SCAN": 30.0}}, {"charge": 0, "net_spin_μB": 1, "structure_in_HSE06": "One N lies 0.65 Å from a 4-fold site of O, with 1 O at 1.33 Å, 1 Ga at 1.92 Å and 1 In at 2.18 Å. Of the host's other atoms, these have drawn apart: O–Ga from 1.94 to 2.54 Å.", "relaxation_energy_eV": {"HSE06": 1.43, "DD-r²SCAN": 1.53, "HISS": 1.61, "r²SCAN": 1.23}, "phonon_energy_meV": {"HSE06": 32, "DD-r²SCAN": 32, "HISS": 32, "r²SCAN": 31}, "Huang_Rhys_factor": {"HSE06": 41.0, "DD-r²SCAN": 43.0, "HISS": 46.0, "r²SCAN": 35.0}}], "electron_capture": {"reaction": "N_i(+1) + e⁻ → N_i(0)", "centre": "attractive", "energy_released_eV": {"HSE06": 1.18, "DD-r²SCAN": 1.64, "HISS": 1.68, "r²SCAN": 0.85}, "barrier_rests_on_an_extended_curve_in": "DD-r²SCAN", "barrier_on_the_curves_eV": {"HSE06": 0.01, "DD-r²SCAN": 0.0, "HISS": 0.0, "r²SCAN": 0.03}, "Marcus's_barrier_eV": {"HSE06": 0.01, "DD-r²SCAN": 0.01, "HISS": 0.0, "r²SCAN": 0.02}, "emitted_light_eV": {"DD-r²SCAN": 0.11, "HISS": 0.07}, "absorbed_light_that_frees_the_carrier_eV": {"HSE06": 2.44, "DD-r²SCAN": 3.01, "HISS": 3.13}, "doubts_on_the_cross_section": "An attractive centre often captures much faster through its hydrogen-like states.", "direct_multiphonon_cross_section_at_300_K_cm²": {"HSE06": 5.5e-15, "DD-r²SCAN": 9e-15, "HISS": 9.8e-15, "r²SCAN": 2.3e-15}, "its_range_among_the_hybrids_in_decades": 0.3, "in_HSE06": {"coupling_eV_per_u½Å": 0.011, "coupling_taken_at": "N_i(0)", "Sommerfeld_factor_at_300_K": 6.9, "coefficient_at_300_K_cm³_per_s": 1.3e-07, "cross_section_cm²": {"150 K": 1.2e-14, "450 K": 3.4e-15}, "its_activation_energy_near_300_K_eV": -0.03}}, "hole_capture": {"reaction": "N_i(0) + h⁺ → N_i(+1)", "centre": "neutral", "energy_released_eV": {"HSE06": 1.84, "DD-r²SCAN": 2.44, "HISS": 2.36, "r²SCAN": 0.94}, "barrier_rests_on_an_extended_curve_in": "DD-r²SCAN", "barrier_on_the_curves_eV": {"HSE06": 0.09, "r²SCAN": 0.0}, "Marcus's_barrier_eV": {"HSE06": 0.05, "DD-r²SCAN": 0.17, "HISS": 0.11, "r²SCAN": 0.01}, "emitted_light_eV": {"HSE06": 0.58, "DD-r²SCAN": 1.07, "HISS": 0.91}, "its_width_at_0_K_eV": {"DD-r²SCAN": 0.51, "HISS": 0.52}, "absorbed_light_that_frees_the_carrier_eV": {"DD-r²SCAN": 3.97, "HISS": 3.98}, "doubts_on_the_cross_section": "The coupling along the line is very weak, as it is where symmetry forbids it, so other vibrations, or a band just past the edge, may carry the capture.", "direct_multiphonon_cross_section_at_300_K_cm²": {"HSE06": 8.6e-19, "DD-r²SCAN": 6.5e-21, "HISS": 7.1e-20, "r²SCAN": 7.9e-18}, "its_range_among_the_hybrids_in_decades": 2.1, "in_HSE06": {"coupling_eV_per_u½Å": 0.0005, "coupling_taken_at": "N_i(+1)", "Sommerfeld_factor_at_300_K": 1.0, "coefficient_at_300_K_cm³_per_s": 7e-12, "cross_section_cm²": {"150 K": 6.4e-19, "450 K": 1.1e-18}, "its_activation_energy_near_300_K_eV": 0.02}}, "agreement_between_methods": {"the_level_lies": {"in the gap's upper half": "HSE06, DD-r²SCAN, HISS and r²SCAN"}, "the_lower_barrier_on_the_curves_is": {"the electron's": "HSE06, DD-r²SCAN and HISS", "neither, within 0.05 eV or both too high": "r²SCAN"}, "the_electron's_capture_is": {"not inverted": "HSE06 and r²SCAN", "inverted": "DD-r²SCAN and HISS"}, "the_hole's_capture_is": {"inverted": "HSE06, DD-r²SCAN and HISS", "not inverted": "r²SCAN"}, "range_of_λ_among_the_hybrids_as_percent_of_its_mean": 13}, "atoms_in_HSE06": {"orbital_that_takes_the_carrier": "By Löwdin's projections at x = 0.5 and one k-point, which can make like atoms differ, it has 40% on N1 (mostly p), 29% on O1 (mostly p) and 5% on O2 (mostly p), and 1% on the half of the atoms that is furthest from the defect.", "bonds_and_near_distances_that_change_most_Å_from_+1_to_0": ["Ga1–N1 2.104 → 1.918", "In1–N1 2.312 → 2.181", "Zn2–O3 2.392 → 2.274", "Zn1–O4 2.380 → 2.266", "O1–In3 2.254 → 2.150", "In2–O1 2.251 → 2.148"], "columns": "atom | place at x = 0, in Å from the defect's middle | move to x = 1, in Å | moments at x = 0 and 1, in μB | Bader charges likewise", "nearest_atoms": ["N1 | 0.00 0.00 0.00 | -0.01 -0.01 0.06 | 1.05 0.65 | -0.11 -0.47", "O1 | 0.99 0.57 -0.45 | 0.06 0.03 -0.01 | 0.56 0.20 | -0.68 -0.83", "Ga1 | 0.38 0.22 2.06 | -0.05 -0.03 -0.12 | 0.06 0.03 | 1.97 1.95", "In1 | -1.36 -0.79 -1.69 | 0.06 0.04 0.16 | 0.06 0.02 | 1.96 1.94", "O2 | -1.25 -0.71 2.12 | -0.09 -0.05 0.03 | 0.04 0.00 | -1.31 -1.33", "O3 | 2.00 -0.70 1.86 | 0.03 -0.02 0.05 | 0.02 0.01 | -1.33 -1.33", "O4 | 0.40 2.08 1.87 | -0.01 0.04 0.05 | 0.02 0.01 | -1.33 -1.33", "In2 | 2.26 -0.74 -1.77 | -0.04 0.04 0.06 | 0.03 0.02 | 1.99 1.99", "In3 | 0.48 2.34 -1.77 | 0.01 -0.06 0.07 | 0.03 0.02 | 1.99 1.99", "Zn1 | 0.46 2.23 4.24 | -0.01 -0.02 -0.06 | 0.00 0.00 | 1.35 1.36", "Zn2 | 2.16 -0.71 4.25 | -0.03 0.01 -0.07 | 0.00 0.00 | 1.35 1.36"]}, "curves_in_HSE06": {"columns": "x | Q in u½Å | the cell's energy in eV above its own minimum, of N_i(+1) | of N_i(0). Brackets mark a point that the curve leaves out, as one charge's electrons are changing their state there or before it, and a dash one that wasn't obtained.", "points": ["-1.54 | -4.98 | 2.606 | –", "-1.14 | -3.69 | 1.406 | –", "-0.75 | -2.44 | 0.605 | –", "-0.37 | -1.19 | 0.143 | (1.895)", "0.00 | 0.00 | 0.000 | 1.165", "0.25 | 0.81 | 0.065 | 0.667", "0.50 | 1.62 | 0.256 | 0.302", "0.75 | 2.42 | 0.571 | 0.077", "1.00 | 3.23 | 1.003 | 0.000", "1.34 | 4.33 | 1.755 | 0.147", "1.68 | 5.43 | (2.549) | 0.611", "2.02 | 6.53 | – | 1.413", "2.37 | 7.64 | – | 2.615"]}, "host_crystal": {"primitive_cell_Å": ["6.6346 0.0248 0.0275", "-1.6479 2.8543 0.0000", "1.6985 0.9806 8.6074"], "supercell_matrix": [[-2, -3, 1], [0, 3, -1], [-1, -3, -1]], "nearest_image_Å": 13.2, "means_over_directions_in_r²SCAN": {"optical_permittivity": 4.05, "static_permittivity": 11.9, "mean_longitudinal_optical_phonon_meV": 70}, "masses_of_one_band_and_valley_in_HSE06": {"electron": {"density_of_states": 0.25, "harmonic_mean": 0.25}, "hole": {"density_of_states": 2.1, "harmonic_mean": 1.7}}}, "notes_on_the_results": {"notes_with_values_in_HSE06_unless_they_name_another_method": ["This N_i(+1) lies 0.05 eV above the lowest that was found at that charge. The level between the two charges' lowest states is at 1.90 eV from the valence band's edge.", "N_i(+1) is never the lowest charge (a negative U), by at least 0.02 eV: +2 and 0 are equal at 1.91 eV from the valence band's edge.", "When the lowest N_i(+1) was given an electron, it relaxed to a state 0.30 eV above the lowest N_i(0)."]}, "run_times": ["HSE06 relaxation and search for lower electronic states in our DFT code, 4 runs (169 atoms): 28 to 34 s each on one H200.", "HSE06 in our DFT code: both charges' relaxations, the points of both curves, and the searches for lower electronic states (169 atoms): 216 s on one H200.", "HSE06 relaxation of the perfect supercell, and band edges in the primitive cell, in our DFT code (168 atoms): 20 s on one H200.", "HSE06 electron–phonon couplings with the band edges in our DFT code (169 atoms): 171 s on one H200.", "DD-r²SCAN in our DFT code: both charges' relaxations, the points of both curves, and the searches for lower electronic states (169 atoms): 320 s on one H200.", "DD-r²SCAN relaxation of the perfect supercell, and band edges in the primitive cell, in our DFT code (168 atoms): 27 s on one H200.", "HISS in our DFT code: both charges' relaxations, the points of both curves, and the searches for lower electronic states (169 atoms): 319 s on one H200.", "HISS relaxation of the perfect supercell, and band edges in the primitive cell, in our DFT code (168 atoms): 41 s on one H200.", "r²SCAN in our DFT code: both charges' relaxations, the points of both curves, and the searches for lower electronic states (169 atoms): 1,033 s on 32 vCPUs (AMD EPYC).", "r²SCAN relaxation of the perfect supercell, and band edges in the primitive cell, in our DFT code (168 atoms): 18 s on 32 vCPUs (AMD EPYC)."]}